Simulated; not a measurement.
{"formula": "TiRhIrAl", "space_group": "F-43m", "property": "orbital make-up of the electronic states", "method": {"name": "r²SCAN, with Löwdin's projections of the states", "program": "our DFT code", "known_error": "In our tests on 61 crystals, our DFT code and VASP agreed within 0.05 eV on a centre and 1 point on a share nine times in ten, but another choice of orbitals often changes a share by 10 to 60% of itself, and typically moves a centre by 0.1 eV, or by 0.3 for an early metal's d and 0.7 for a metal's p."}, "notes": ["Our DFT code projects the states on free atoms' orbitals, made orthogonal by Löwdin's method, and our own script averages over energy, so counts and shares are approximate.", "A shell's centre is the mean energy of the middle 80% of its filled states, over all its element's atoms, and its marks are the means around their 10% and 90% points. Its count includes its share of the bonds, so a formally empty shell has one too.", "Energies are from the Fermi level, and states are counted down to −12 eV, or −17 for Ti 3d and Al 3p. A shell may have gaps between its marks, so its centre is a mean and needn't be a level. Weight in a distant band can pull a mark far out, and the centre too.", "Densities of states are of both spins, and are converged to about 5%, except beside narrow peaks and in dips. Those at the Fermi level are averaged over about 0.1 eV, so beside a steep edge they take in its tail.", "The rest of the states lies in shells that aren't named, such as most elements' outer s, or in no orbital, as between the atoms. Most metals' empty p shells aren't projected on, so their neighbours' counts and shares take in part of that weight.", "These states are calculated without spin–orbit coupling, which would split Ir 5d.", "The remaining notes are on the crystal's structure and ground state.", "The magnetic orders were compared without spin–orbit coupling, which is strong on Rh, and can change which is lowest."], "caution": "The crystal's structure or ground state is in some doubt; see the notes after the results.", "values": {"filled_shells": {"Ti 3d": {"electrons_per_atom": 2.7, "centre_eV": -3.48, "lower_mark_eV": -6.1, "upper_mark_eV": -1.0}, "Rh 4d": {"electrons_per_atom": 8.4, "centre_eV": -3.69, "lower_mark_eV": -5.7, "upper_mark_eV": -1.9}, "Ir 5d": {"electrons_per_atom": 8.1, "centre_eV": -3.98, "lower_mark_eV": -5.8, "upper_mark_eV": -2.2}, "Al 3p": {"electrons_per_atom": 2.3, "centre_eV": -4.55, "lower_mark_eV": -7.0, "upper_mark_eV": -1.6}}, "states_at_the_fermi_level_per_eV_per_atom": 0.5, "mean_states_per_eV_per_atom_in_ranges_from_the_fermi_level": {"−1.5 to 0 eV": 0.21, "−0.3 to 0 eV": 0.38, "0 to 0.3 eV": 0.84, "0 to 1.5 eV": 1.12}, "shares_at_the_fermi_level_percent": {"Ti 3d": 32, "Rh 4d": 32, "Ir 5d": 22, "Al 3p": 9, "the rest": 6}, "states_at_the_fermi_level_per_eV_per_atom_of_its_element": {"Ti 3d": 0.64, "Rh 4d": 0.63, "Ir 5d": 0.44, "Al 3p": 0.17}}, "structure": {"cell": {"a": 6.099}, "sites": [["Ti", "4a", 0, 0, 0], ["Rh", "4c", 0.25, 0.25, 0.25], ["Ir", "4d", 0.75, 0.75, 0.75], ["Al", "4b", 0.5, 0.5, 0.5]], "relaxed_in": "r²SCAN", "starting_structure": "a calculated one from the Alexandria database"}, "ground_state": {"method": "r²SCAN", "program": "our DFT code", "energy_above_hull_meV_per_atom": 22, "magnetic_order": "ferromagnetic"}, "notes_on_the_results": {"notes": ["Within 1.5 eV of the Fermi level the density of states, per eV and atom and averaged over about 0.1 eV, is highest (1.52) at the upper end of that range. Within 1.5 eV of the Fermi level it is lowest (0.048) at −0.95 eV.", "The remaining notes are on the crystal's structure and ground state.", "DFT often gives a metal weak moments that the real one lacks, so this one's may not be real."]}, "run_times": {"this_property": ["Our DFT code, r²SCAN single point with density of states (4 atoms, 10×10×10 k-mesh, 19×19×19 k-mesh for the density of states, spin-polarised): 41 s on 4 vCPUs (AMD EPYC)."]}}